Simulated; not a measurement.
{"property": "binding energies and charge levels of a defect pair", "host": "silicon", "formula": "Si", "space_group": "Fd-3m", "defect": "Ga on a site of Si next to an interstitial H", "symbol": "Ga_Si–H_i", "method": "The defects' values and the gaps are calculated by DFT, and not measured. The main ones are the hybrid HSE06's, with r²SCAN's beside them where those were obtained. The program is the DFT code, a plane-wave PAW code, at 420 eV, with one mean-value k-point in each supercell. In every functional the cell is held at r²SCAN's lattice, and the host's sites and the distances between them are r²SCAN's. At each charge r²SCAN relaxed many starts in the small cell (sites, bonds made or broken, spins and random moves), and the best of those in the main cell. HSE06 then relaxed the best few at the charges that might be stable, with further starts where a carrier might settle on one atom. In the main cell the lowest states' energies add r²SCAN's change from that k-point to a 2×2×2 mesh. Charged cells have Kumagai and Oba's correction (Phys. Rev. B 89, 195205), by our own code, with the static permittivity. Band edges are the perfect crystal's in the same functional, a hybrid's from a coarse mesh plus r²SCAN's change to a fine one, and they aren't shifted to the measured gap. As a check of the size, r²SCAN's lowest structures were relaxed again in the large cell. There is no spin–orbit coupling, dispersion term or vibrational energy. Each run's spin is collinear and fixed. Open shells with no net spin were tried only on dangling bonds in a covalent crystal, or where some moments had turned over by themselves. Holes on separate anions were mostly tried only with parallel spins, so their net spin is undecided.", "known_error": "Against 60 measured levels of pairs, most of them in Si and none a deep one in an oxide, this method's HSE06 missed by 0.09 eV on average and by at most 0.42, so close levels or spins may be in the wrong order, and 14 of the 60 came out metastable or at or beyond a band's edge. Against 18 measured binding energies HSE06 missed by 0.21 eV on average and by at most 0.74, nearly always binding too strongly. Other functionals' values weren't checked against measurements. Levels in wide-gap oxides and nitrides are probably less sure, since they move with the share of exact exchange. The large cell moved about 95% of r²SCAN's levels and bindings by 0.09 eV or less, though it tends to move a layered host's further. Searching 61 defects again, with three times the random moves, found a lower state in HSE06 for 5 of them, by 0.2 to 0.5 eV, and at 7 of 183 stable charges.", "definitions": "The two parts are nearest neighbours of their kinds of site, and an interstitial lies beside its partner or on an atom beside it. A binding energy is the separate parts' energy less the pair's, so it's positive where they attract. At a fixed charge the parts share it in the cheapest way that their counted states allow, which may leave a hole (h⁺) or an electron (e⁻) to the crystal. At a given Fermi level each has its own stable charge, and electrons come and go at that level. A neutral defect is the lowest of its neutral state and its charged ones with their carriers given to the crystal, at the band's edge or self-trapped. Each charge has the lowest sites, shape and spin that were found for it, so a level may join states on unlike sites. Levels are thermodynamic. Stable charges, structures and unlabelled values are HSE06's. A level at or just beyond an edge is of a localised state, and may lie inside the real gap, above all where HSE06's is too narrow. Another functional's values are for the same charges, from its own valence band, and may lie outside its own gap. They're left out where no such state was obtained in it, or its lowest isn't counted. A state isn't counted if a carrier has over 30% of its weight spread on the far half of the atoms, so shallow, hydrogen-like levels are missing, and such a donor or acceptor shows as charged across the gap. Nor is one in which the host breaks down at an extreme charge, by joining its anions with more holes than the parts bring or by further atoms leaving their sites, though most that have a milder charge's shape do count, as do most pairs with v_O at +2. Such states weren't searched in full. A state's energy is its cell's less the perfect cell's, with its electrons exchanged at the valence band's top and no reservoir for its atoms. Its nearest atoms are in Å from its middle. An atom's moment is the spin in its share of the cell, which can be a neighbour's dangling bond's. A small v is a vacancy.", "notes_with_values_in_HSE06_unless_they_name_another_method": [], "band_gap_eV": {"HSE06": 1.14, "r2SCAN": 0.77}, "binding_energies": {"at_fixed_charge": [{"reaction": "Ga_Si(-1) + H_i(+1) → Ga_Si–H_i(0)", "binding_eV": {"HSE06": 1.0, "r2SCAN": 0.97, "r2SCAN_in_the_large_cell": 0.97}}], "by_fermi_level_in_HSE06": [{"fermi_level": "the valence band's top", "reaction": "Ga_Si(-1) + H_i(+1) → Ga_Si–H_i(0)", "binding_eV": {"HSE06": 1.0}}, {"fermi_level": "mid-gap", "reaction": "Ga_Si(-1) + H_i(+1) → Ga_Si–H_i(0)", "binding_eV": {"HSE06": 1.0}}, {"fermi_level": "the conduction band's bottom", "reaction": "Ga_Si(-1) + H_i(-1) → Ga_Si–H_i(0) + 2 e⁻", "binding_eV": {"HSE06": 0.3}}], "between_neutral_defects_in_HSE06": {"binding_eV": {"HSE06": 1.95}, "with_their_carriers_in_the_crystal": ["Ga_Si(-1)"]}}, "stable_charges_in_HSE06": [0], "charge_transition_levels": [], "parts_alone": {"Ga_Si": {"stable_charges_in_HSE06": [-1], "charge_transition_levels": []}, "H_i": {"stable_charges_in_HSE06": [1, -1], "charge_transition_levels": [{"transition": "(+1/-1)", "above_valence_band_eV": {"HSE06": 0.8, "r2SCAN": 0.56, "r2SCAN_in_the_large_cell": 0.56}, "below_conduction_band_in_HSE06_eV": 0.35}], "levels_of_metastable_charges_between": [{"transition": "(+1/0)", "above_valence_band_eV": {"HSE06": 0.95, "r2SCAN": 0.62, "r2SCAN_in_the_large_cell": 0.59}, "below_conduction_band_in_HSE06_eV": 0.2}, {"transition": "(0/-1)", "above_valence_band_eV": {"HSE06": 0.64, "r2SCAN": 0.5, "r2SCAN_in_the_large_cell": 0.52}, "below_conduction_band_in_HSE06_eV": 0.5}]}}, "states": [{"method": "HSE06, with r²SCAN's change to the finer mesh in its energy", "charge": 0, "stable_for_fermi_levels_eV": [0.0, 1.14], "net_spin_μB": 0, "structure": "One Ga lies 0.48 Å from a 4-fold site of Si, with 1 H at 1.73 Å and 3 Si at 2.36 to 2.37 Å. One H lies between the sites, with 1 Si at 1.50 Å and 1 Ga at 1.73 Å. Those two atoms are 1.73 Å apart.", "energy_eV": {"HSE06": -3162.052}, "of_which_Kumagai_Oba_correction_eV": 0, "nearest_atoms": ["Ga -0.43 0.60 0.44", "H 0.43 -0.60 -0.44", "Si 1.39 -1.26 -1.39", "Si 1.27 1.75 1.60", "Si -1.60 1.75 -1.26", "Si -1.60 -1.09 1.61", "Si -0.17 -2.48 -2.62", "Si 2.63 -2.48 0.18", "Si 2.60 0.34 -2.59"], "next_state_found": {"method": "HSE06", "higher_by_eV": {"HSE06": 0.58}, "net_spin_μB": 0, "structure": "One Ga lies on a 4-fold site of Si, with 4 Si at 2.37 to 2.40 Å. One H lies between the sites, with 2 Si at 1.58 to 1.61 Å. Those two atoms are 3.47 Å apart."}}, {"method": "HSE06, with r²SCAN's change to the finer mesh in its energy", "charge": -1, "stable_for_fermi_levels_eV": null, "net_spin_μB": 1, "structure": "One H lies between the sites, with 1 Si at 1.67 Å. One Ga lies on a 4-fold site of Si, with 4 Si at 2.39 Å and 1 H at 2.89 Å. Those two atoms are 2.89 Å apart. Its largest moments, in μB, are 0.28 on H.", "energy_eV": {"HSE06": -3159.953}, "of_which_Kumagai_Oba_correction_eV": 0.091}, {"method": "HSE06, with r²SCAN's change to the finer mesh in its energy", "charge": -2, "stable_for_fermi_levels_eV": null, "net_spin_μB": 0, "structure": "One H lies between the sites, with 1 Si at 1.66 Å. One Ga lies on a 4-fold site of Si, with 4 Si at 2.38 to 2.39 Å and 1 H at 2.93 Å. Those two atoms are 2.93 Å apart.", "energy_eV": {"HSE06": -3159.186}, "of_which_Kumagai_Oba_correction_eV": 0.371}], "search": {"charges_tried": [-2, -1, 0, 1, 2], "r2SCAN_relaxations_in_the_small_cell": 230, "r2SCAN_relaxations_in_the_main_cell": 18, "HSE06_relaxations": 5}, "host_crystal": {"lattice": "relaxed in r²SCAN", "primitive_cell_Å": ["0.0000 2.7221 -2.7221", "-2.7221 -2.7221 0.0000", "0.0000 2.7221 2.7221"], "atoms_Å": ["Si -2.0415 0.6805 -2.0416", "Si -0.6805 2.0416 2.0416"], "static_permittivity_in_r2SCAN_xx_yy_zz": [11.7, 11.7, 11.7], "supercells": {"small": {"atoms": 64, "nearest_image_Å": 10.9}, "main": {"atoms": 216, "nearest_image_Å": 16.3, "matrix": [[-3, -6, -3], [-3, 0, 3], [-3, 0, -3]], "k_point": [0.23, -0.23, -0.25]}, "large": {"atoms": 512, "nearest_image_Å": 21.8}}}, "run_times": ["search of many r²SCAN relaxations, four at a time, in the small cell, 9 runs (64 to 65 atoms): 311 to 807 s each on 16 vCPUs (AMD EPYC).", "r²SCAN relaxation, in the main cell, 19 runs: 70 to 599 s each on 8 vCPUs (AMD EPYC).", "HSE06 band edges, in the primitive cell (2 atoms): 7 s on 32 vCPUs (AMD EPYC).", "r²SCAN band edges, in the primitive cell, 2 runs (2 atoms): 6 to 14 s each on 32 vCPUs (AMD EPYC).", "HSE06 relaxation, in the main cell, 6 runs: 7 to 20 s each on one H100.", "r²SCAN single point, in the main cell on 2×2×2 k-points, 10 runs: 87 to 321 s each on 16 vCPUs (AMD EPYC).", "r²SCAN single point, in the main cell, 3 runs: 54 to 170 s each on 8 vCPUs (AMD EPYC).", "r²SCAN relaxation, in the large cell: 113 s on 32 vCPUs (AMD EPYC).", "r²SCAN relaxation, in the large cell: 9 s on one H100."]}